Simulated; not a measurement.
{"formula": "AlMoO(PO4)2", "space_group": "P4/ncc", "property": "pair of antisites", "of": {"defect": "Al and Mo on each other's sites", "charge": 0}, "method": {"name": "r²SCAN+U (U = 2.7 eV on Mo) supercell, relaxed in a fixed cell", "program": "dft", "known_error": "It wasn't checked against measurement; in our tests larger cells changed it by up to 0.52 eV, and may change it by more where the two atoms aren't neighbours or leave their sites."}, "notes": ["Two nearby atoms of unlike elements, from among Al and Mo, were exchanged in an antiferromagnetic supercell of 104 atoms that repeats every 12.4 Å, and all atoms were relaxed in the fixed cell.", "Only the neutral defect was calculated, though in a crystal with a gap a charged one may cost less.", "The remaining notes are on the crystal's structure and ground state.", "The gap in r²SCAN+U may be too narrow, but a U on Mo or W can also open a gap in a crystal that is really a metal.", "r²SCAN+U can choose the wrong magnetic order, or give one to a crystal that really has none.", "A U can give moments to a compound with one d electron that really has none, as it does the metal SrVO₃, and VO₂, whose ions really pair."], "caution": "Some of these results are doubtful; see the notes after them.", "structure": {"origin_choice": 2, "cell": {"a": 8.812, "c": 8.718}, "sites": [["Al", "4b", 0.75, 0.25, 0], ["Mo", "4c", 0.25, 0.25, 0.1708], ["P", "8f", 0.0651, 0.9349, 0.25], ["O", "4c", 0.25, 0.25, 0.4793], ["O", "16g", 0.085, 0.1067, 0.2265], ["O", "16g", 0.1178, 0.6512, 0.6084]], "relaxed_in": "r²SCAN+U (U = 2.7 eV on Mo)", "starting_structure": "a measured one from the Crystallography Open Database"}, "values": {"energy_to_exchange_two_nearby_atoms_eV": 4.05}, "ground_state": {"method": "r²SCAN+U", "program": "dft", "energy_above_hull_meV_per_atom": 0, "magnetic_order": "antiferromagnetic"}, "notes_on_the_results": {"notes": ["The cheapest pair is Al–Mo (5.26 Å), whose exchange takes 4.05 eV.", "The mean distance to the atoms that were nearest to each site goes from 1.73 to 1.91 Å with Mo on Al's site (4 O) and from 1.67 to 1.79 Å with Al on Mo's site (1 O). The distances that shorten by 0.4 Å or more, to under 3.6 Å, are 1 Mo–O from 2.69 to 1.87 Å, 1 O–P from 3.99 to 3.45 Å, 1 O–O from 3.89 to 3.17 Å, 3 O–O from 3.91 to 3.48 Å and 1 O–O from 4.36 to 3.59 Å. In all, 1 Mo and 1 O move by 0.6 to 0.7 Å.", "The exchanged atoms' moments: Mo −1.0 μB, against −0.4 on its own site. Each is counted in a sphere whose size follows the atom's shortest bond, so part of a change can come from that. The crystal's gap in r²SCAN+U is 3.11 eV, and the swap leaves 2.0 empty states in it, about 2.1 eV above the valence band. Further empty levels lie down to about 0.3 eV under the conduction band, and its filled levels lie up to about 0.1 eV above the valence band.", "With a U, electrons can settle in several states. Those beside the swap weren't fully searched, and no start moved an electron between atoms, so a lower state may have been missed.", "A learned potential (PET-OMat) gave DFT its first guesses. It also pushed the atoms around this pair to look for other minima, and the lowest that it reached in that way led DFT to the same energy as another starting structure. Also relaxed: Al–Mo (4.65 Å), 0.09 eV higher."]}, "run_times": {"this_property": ["The learned potential PET-OMat, relaxations of a supercell with an antisite pair (104 atoms, 2 defect positions): 6.3 min on 16 vCPUs (AMD EPYC).", "r²SCAN+U relaxation in a fixed cell, 4 runs (104 atoms, 2×2×2 k-mesh, spin-polarised): from 4.3 min (11 steps) to 4.7 min (10 steps) on 16 vCPUs (Intel Xeon), summing to 18 min.", "r²SCAN+U single point, 7 runs (spin-polarised): from 22 s (52 atoms, 16 k-points) to 1.9 min (104 atoms, 2×2×2 k-mesh) on 16 vCPUs, summing to 8.8 min.", "Together these used 8.9 vCPU-hours.", "Its runs, timed or not, include those on the perfect crystal."]}}